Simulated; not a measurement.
{"formula": "BaSr3Ni", "space_group": "Pm-3m", "property": "Bader charges", "method": {"name": "r²SCAN, with Bader's analysis of the density", "program": "our DFT code", "known_error": "In our tests on over 100 crystals, our DFT code's and VASP's mean charges of an element differed by 0.01 e in the median, and by about 0.3 e at most, in perchlorates, where our DFT code's match a calculation with all the electrons."}, "notes": ["A Bader charge is not an oxidation state: in a salt it's usually smaller, and in an alloy it also counts how the atoms share the space.", "Our own script averages the atoms' charges, and gives any maximum of the density on a bond between two like atoms of a non-metal or metalloid to those atoms.", "Electrons between the atoms, as in an electride, count as an atom's unless the density has a maximum there.", "The remaining notes are on the crystal's structure and ground state.", "r²SCAN can give a metal moments that are too large, or that the real one lacks, and can choose the wrong order."], "caution": "The crystal's structure or ground state is in some doubt; see the notes after the results.", "values": {"mean_charges_e": {"Ba": 0.36, "Sr": 0.86, "Ni": -2.83}, "mean_basin_volumes_Å3": {"Ba": 55.3, "Sr": 34.1, "Ni": 65.5}, "electrons_outside_the_atoms_per_formula_unit": 0.12}, "structure": {"cell": {"a": 6.094}, "sites": [["Ba", "1a", 0, 0, 0], ["Sr", "3c", 0, 0.5, 0.5], ["Ni", "1b", 0.5, 0.5, 0.5]], "relaxed_in": "r²SCAN", "starting_structure": "a calculated one from the Alexandria database"}, "ground_state": {"method": "r²SCAN", "program": "our DFT code", "energy_above_hull_meV_per_atom": 77, "magnetic_order": "ferromagnetic"}, "notes_on_the_results": {"notes": ["The density has maxima away from the nuclei, whose 0.12 electrons per formula unit belong to no atom.", "The remaining notes are on the crystal's structure and ground state.", "Another structure of this formula, one from OQMD in space group I4mm, lies 32 meV per atom below the crystal."]}, "run_times": {"this_property": ["Our DFT code, r²SCAN single point with Bader charges (5 atoms, 500 k-points, spin-polarised): 3.5 min on 4 vCPUs (Intel Xeon)."]}}